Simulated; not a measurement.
{"formula": "RhV3O9", "space_group": "C2/c", "property": "Seebeck coefficient against doping and temperature", "of": {"carriers": "electrons"}, "method": {"name": "Boltzmann equation at a constant relaxation time, on HSE06's bands with spin–orbit coupling, as our own script fitted them to its levels and r²SCAN's", "program": "The DFT code and BoltzTraP2 26.3.1", "known_error": "In our tests on 16 doped crystals with gaps under 1 eV in r²SCAN, it missed 66 measured coefficients by 20 μV/K in the median, and nine in ten by under 70. Our checks add no k-points between the lines that a note describes, so a value can occasionally be off by several times what they show, above all where many bands cross near an edge, as in a supercell."}, "notes": ["Each mass is that of one parabolic band with as many electrons and the same conductivity or Seebeck coefficient.", "The values without an axis are for grains of all orientations side by side. In so low a symmetry the axes are the conductivity's principal ones, which are found anew at each doping and temperature.", "While one sign of carrier conducts, the coefficient depends on how the relaxation time changes with energy, and not on its length. The second set of values has scattering in proportion to the density of states, which in doped crystals missed measurements by more, nearly always falling short, and sometimes had the wrong sign.", "Doping only moves the Fermi level in the static crystal's bands, which is crude at 10²¹ per cm³. Phonon drag and polarons are left out, and whether the crystal can be so doped or so heated isn't calculated."], "caution": "The crystal's structure or ground state is in some doubt; see the notes after the results.", "values": {"net_doping_per_cm3": [1e+18, 1e+19, 1e+20, 1e+21], "seebeck_coefficient_microvolt_per_K": {"300 K": [-524, -329, -155, -71], "600 K": [-648, -451, -263, -115], "900 K": [-715, -517, -322, -146]}, "seebeck_coefficient_with_scattering_by_density_of_states_microvolt_per_K": {"300 K": [-463, -267, -93, -2], "600 K": [-558, -361, -171, -38], "900 K": [-625, -427, -233, -75]}, "seebeck_coefficient_by_axis_microvolt_per_K": {"best conducting": {"300 K": [-527, -332, -158, -70], "600 K": [-650, -453, -265, -116], "900 K": [-715, -517, -322, -145]}, "second": {"300 K": [-522, -326, -153, -71], "600 K": [-645, -448, -260, -112], "900 K": [-712, -514, -320, -145]}, "third": {"300 K": [-522, -326, -152, -75], "600 K": [-648, -450, -263, -118], "900 K": [-718, -520, -326, -153]}}, "conductivity_over_relaxation_time_1e18_per_ohm_m_s": {"300 K": [0.022, 0.22, 2.1, 15], "600 K": [0.018, 0.18, 1.7, 13], "900 K": [0.014, 0.14, 1.4, 11]}, "conductivity_over_relaxation_time_by_axis_1e18_per_ohm_m_s": {"best conducting": {"300 K": [0.032, 0.32, 3.1, 22], "600 K": [0.026, 0.26, 2.5, 20], "900 K": [0.021, 0.21, 2.1, 17]}, "second": {"300 K": [0.021, 0.21, 1.9, 14], "600 K": [0.016, 0.16, 1.6, 12], "900 K": [0.013, 0.13, 1.2, 10]}, "third": {"300 K": [0.013, 0.13, 1.2, 8.6], "600 K": [0.01, 0.1, 0.99, 7.7], "900 K": [0.0084, 0.084, 0.81, 6.8]}}, "fermi_level_above_the_conduction_band_bottom_eV": {"300 K": [-0.09, -0.03, 0.05, 0.19], "600 K": [-0.25, -0.13, 0.0, 0.17], "900 K": [-0.45, -0.27, -0.08, 0.13]}, "conductivity_mass_in_electron_masses": {"300 K": [1.3, 1.3, 1.4, 1.9], "600 K": [1.6, 1.6, 1.7, 2.1], "900 K": [2.0, 2.0, 2.0, 2.5]}, "seebeck_mass_in_electron_masses": {"300 K": [1.3, 1.3, 1.4, 2.5], "600 K": [1.7, 1.7, 1.8, 2.1], "900 K": [1.9, 1.9, 1.9, 2.0]}, "highest_power_factor_over_relaxation_time_1e10_W_per_m_K2_s": {"300 K": 7.7, "600 K": 18, "900 K": 25}, "doping_at_that_power_factor_per_cm3": {"300 K": 9e+20, "600 K": 7e+20, "900 K": 8e+20}, "seebeck_coefficient_at_that_power_factor_microvolt_per_K": {"300 K": -75, "600 K": -137, "900 K": -166}, "with_a_coefficient_of_at_least_100_microvolt_per_K": {"highest_power_factor_over_relaxation_time_1e10_W_per_m_K2_s": {"300 K": 6.0}, "doping_at_that_power_factor_per_cm3": {"300 K": 3e+20}, "seebeck_coefficient_at_that_power_factor_microvolt_per_K": {"300 K": -100}}, "gap_of_these_bands_eV": 2.19}, "structure": {"cell": {"a": 13.935, "b": 6.967, "c": 9.969, "beta": 125.88}, "sites": [["Rh", "4c", 0.25, 0.25, 0], ["V", "4e", 0, 0.4777, 0.25], ["V", "8f", 0.1231, 0.101, 0.1824], ["O", "4a", 0, 0, 0], ["O", "8f", 0.075, 0.3292, 0.1974], ["O", "8f", 0.1002, 0.3889, 0.9119], ["O", "8f", 0.1611, 0.0361, 0.8431], ["O", "8f", 0.2353, 0.1239, 0.1666]], "relaxed_in": "r²SCAN", "starting_structure": "a calculated one from the Alexandria database"}, "ground_state": {"method": "r²SCAN", "program": "dft", "energy_above_hull_meV_per_atom": 5, "magnetic_order": "none"}, "notes_on_the_results": {"notes": ["The bands are r²SCAN's, corrected by a fit to HSE06's own levels at 36 k-points. Near the edges the fit misses a point that is left out of it by about 3 meV, on average.", "The bands have a gap of 2.19 eV, against a gap of 0.96 eV in r²SCAN with spin–orbit coupling.", "Within 0.3 eV of their bottom, the conduction bands have minima at Γ (one valley).", "The sums count the calculated bands' states within 1.2 eV of the band edges, with BoltzTraP2's limit on the Fermi function's argument (fd._FD_XMAX) set to 60. For the second set, our script finds the mean squared velocity at each energy in bins of 0.005 meV, on up to eight randomly shifted k-meshes.", "BoltzTraP2 interpolated the bands from 467 k-points that symmetry leaves distinct, and misses further points near the edges by about 1 meV. The crystal's lattice planes lie up to 8.1 Å apart, so each k-point near a band edge was put on a line of 16 across the zone, at right angles to those planes. As a check, the sums were repeated with lines of half as many, and with a Fourier series that is smoother from one line to the next, each time with other random shifts. That changes the given tables of Seebeck coefficients and conductivities by 3% or less, with a coefficient's size taken as at least 86 μV/K and at most 500.", "The highest power factor is sought among the dopings of 10¹⁷ to 10²¹ per cm³ that give the coefficient the carriers' own sign, and leave the Fermi level within 0.5 eV of the gap. At 300 K its coefficient is under 100 μV/K in size, so the carriers' own conduction of heat would leave a poor thermoelectric.", "The remaining notes are on the crystal's structure and ground state.", "In our tests on compounds of Rh, Ir, Pd, Pt or Au with oxygen or a halogen, so narrow a gap in r²SCAN was typically 45 to 65% narrower than HSE06's, which may itself be too wide."]}, "run_times": {"this_property": ["r²SCAN+SOC single point with band energies, 6 runs (26 atoms, 60 k-points): from 14 s (bands at 6 k-points) to 92 s (bands at 63 k-points) on 16 vCPUs, summing to 5.7 min.", "Gaussian-process model of a hybrid's correction to the bands, 3 runs: 1 s each on 4 vCPUs (AMD EPYC), summing to 3 s.", "HSE06+SOC single point with band energies, 5 runs (26 atoms, 12 k-points, bands at 6 k-points, light settings): 1.8 to 2.3 min each on 32 vCPUs (Intel Xeon), summing to 11 min.", "r²SCAN+SOC single point with band energies, 4 runs (26 atoms, 60 k-points): from 2.1 min to 5.5 min (both of those: bands at 69 k-points) on 16 vCPUs (Intel Xeon), summing to 15 min.", "BoltzTraP2, band interpolation and Boltzmann transport, 3 runs (26 atoms, 13 bands): from 10 s (239 irreducible k-points) to 16 s (467 irreducible k-points) on 4 vCPUs (AMD EPYC), summing to 41 s.", "BoltzTraP2, band interpolation and search for valleys (26 atoms, 13 bands, 199 irreducible k-points): 2 s on 4 vCPUs (AMD EPYC).", "Together these used 11 vCPU-hours."]}}